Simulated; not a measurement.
{"formula": "Ti2MoFe", "space_group": "P4/mmm", "property": "Bader charges", "method": {"name": "r²SCAN, with Bader's analysis of the density", "program": "our DFT code", "known_error": "In our tests on over 100 crystals, our DFT code's and VASP's mean charges of an element differed by 0.01 e in the median, and by about 0.3 e at most, in perchlorates, where our DFT code's match a calculation with all the electrons."}, "notes": ["A Bader charge is not an oxidation state: in a salt it's usually smaller, and in an alloy it also counts how the atoms share the space.", "Our own script averages the atoms' charges, and gives any maximum of the density on a bond between two like atoms of a non-metal or metalloid to those atoms.", "Electrons between the atoms, as in an electride, count as an atom's unless the density has a maximum there.", "The remaining notes are on the crystal's structure and ground state.", "r²SCAN puts the magnetic metals Cr, Fe and Co too low in energy beside many of their compounds, so one that has been made can seem unstable, most of all where that element is among its competing phases.", "r²SCAN can give a metal moments that are too large, or that the real one lacks, and can choose the wrong order."], "structure": {"cell": {"a": 3.091, "c": 6.158}, "sites": [["Ti", "2g", 0, 0, 0.2588], ["Mo", "1c", 0.5, 0.5, 0], ["Fe", "1d", 0.5, 0.5, 0.5]], "relaxed_in": "r²SCAN", "starting_structure": "a calculated one from the Alexandria database"}, "values": {"mean_charges_e": {"Ti": 1.13, "Mo": -1.12, "Fe": -1.14}, "mean_basin_volumes_Å3": {"Ti": 10.4, "Mo": 20.6, "Fe": 17.4}}, "ground_state": {"method": "r²SCAN", "program": "our DFT code", "energy_above_hull_meV_per_atom": 85, "magnetic_order": "antiferromagnetic"}, "run_times": {"this_property": ["Our DFT code, r²SCAN single point with Bader charges, 2 runs (8 atoms, 1,800 k-points, spin-polarised): 29 s to 2.0 min each on 16 vCPUs (AMD EPYC)."]}}